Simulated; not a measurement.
{"formula": "La2CoGeO6", "space_group": "R-3", "property": "band gap", "method": {"name": "HSE06, without phonons or spin–orbit coupling", "program": "dft", "known_error": "In our tests on 44 magnetic insulators of 3d metals, HSE06 missed the measured gap, mostly an edge of absorption, by 0.7 eV on average, and was usually too wide."}, "notes": ["Whether the gap is direct is judged in the zone of the magnetic cell, which is twice as large as the crystal's primitive cell and folds its bands.", "Excitations within a partly filled d shell can absorb light far below this gap.", "The remaining notes are on the crystal's structure and ground state.", "r²SCAN+U can choose the wrong magnetic order, or give one to a crystal that really has none."], "structure": {"cell": {"a": 5.563, "c": 13.357}, "sites": [["La", "6c", 0, 0, 0.2515], ["Co", "3a", 0, 0, 0], ["Ge", "3b", 0, 0, 0.5], ["O", "18f", 0.0189, 0.4431, 0.2474]], "relaxed_in": "r²SCAN+U (U = 2.3 eV on Co)", "starting_structure": "a calculated one from the Alexandria database"}, "values": {"band_gap_eV": 4.33, "gap_type": "indirect, but nearly direct", "least_direct_gap_eV": 4.35, "sizes_of_the_largest_moments_within_atomic_spheres_μB": {"Co": 2.61}}, "ground_state": {"method": "r²SCAN+U", "program": "dft", "energy_above_hull_meV_per_atom": 0, "band_gap_eV": 3.24, "magnetic_order": "antiferromagnetic"}, "run_times": {"this_property": ["HSE06 single point with band energies (20 atoms, 24 k-points, bands at 5 k-points, spin-polarised): 53 s on 16 vCPUs (AMD EPYC)."]}}